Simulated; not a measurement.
{"material": "amorphous SiO₂/largely crystalline HfO₂ with an oxide layer of 50% Ba and 50% Ca", "family": "dipole layers between amorphous silica and largely crystalline hafnia", "design": {"dopant": "Ca", "codopant": "Ba", "share": 50}, "added_cations_1e14_per_cm2": {"Ba": 3.63, "Ca": 3.63}, "method": "Learned potentials made this structure. NEP89 quenched the two films, and PET-MAD relaxed them, and then, with every mass set to 25 u, melted the middle of the stack at 5000 K, held it at 3200 K for 4.5 ps, cooled it to 1400 K in 9 ps and then to 100 K, and relaxed it. r²SCAN at 500 eV (PAW, Γ point, dipole correction) then relaxed it for up to 12 steps, towards 0.12 eV/Å. Atoms tagged 0 stayed where the potentials put them, and those tagged 2 moved as one body. The undoped stacks' and crystalline oxides' values were calculated beforehand in the DFT code, with the same PAW files. A threshold shift is the vacuum step of a blank, which is the same stack with a layer of HfO₂, less this stack's.", "check_against_measurements": "This method missed its check: for six elements, differences between mean shifts were 0.32 V off, where 0.25 was allowed and predicting no change gives 0.44. That supports a large change's direction, and not its size. The other quantities are unchecked. No measured shift was compared for Ba. No measured shift was compared for Ca.", "limits": "There is no silicon channel, gate metal or fixed charge, and the layer was put at the interface by hand. The potentials have no explicit long-range electrostatics. PET-MAD's energies favour large dipoles more than r²SCAN's do, so it probably exaggerates differences between layers. The slab's free faces can set its gap. The melt's height is fixed by an assumed volume for each oxide, which the added thickness mostly repeats.", "note": "This is one small glass. Its step scatters from glass to glass by 0.6 to 1.2 V, depending on the layer, so only the mean of many is a prediction. A state's shares are as the DFT code divides it among the atoms, and another division would give other shares.", "zero_of_the_shifts": "The blank only adds HfO₂ to HfO₂, which should shift nothing, yet its vacuum step lies 0.26 ± 0.05 V from that of the stack with no layer, for an unknown cause. So the zero of these shifts is unsure by about that much, and those from the blank were mostly more negative than the measured ones.", "threshold_shift_of_all_cells_V": {"mean": -1.093, "standard_error": 0.077, "cells": 128, "mean_from_the_stack_with_no_layer": -0.828}, "r2SCAN": {"vacuum_step_hafnia_less_silica_eV": 0.734, "slab_gap_eV": 3.462, "highest_filled_state_shares": {"Si": 0.0, "O": 0.95, "Hf": 0.04, "Ca": 0.0, "Ba": 0.0}, "lowest_empty_state_shares": {"Si": 0.32, "O": 0.67, "Hf": 0.0, "Ca": 0.0, "Ba": 0.01}, "threshold_shift_V": -1.974, "largest_force_left_eV_per_angstrom": 0.053, "dopants": {"Ba": {"effective_coordination_number": 5.88, "oxygen_bond_angstrom": 2.718, "share_of_its_oxygens_on_Si": 0.86, "share_of_its_oxygens_on_Hf": 0.27}, "Ca": {"effective_coordination_number": 6.05, "oxygen_bond_angstrom": 2.394, "share_of_its_oxygens_on_Si": 0.53, "share_of_its_oxygens_on_Hf": 0.63}}, "Si_O_Si_bridges": 39, "oxygens_on_one_Si": 18, "O_O_bonds": 0}, "structure_from_the_learned_potentials": {"cell_angstrom": [10.5, 10.5, 29.0], "elements": "Si Si O O O O Si Si O Si Si Si O O Si O O O O O Si Si Si O Si Si O O Si Si O Si O O O O O Si Si O O O O O O O O O O O Si O Si O O O Si O O O Si O O O O O O O O Si Si O O O O O Hf Hf Hf O O O Hf O O O O O Hf O Hf O Hf O O O O Hf O O Hf O Hf Hf Hf O O Hf Hf O Hf O O O O O Hf O O O O O Hf Hf Hf O Hf O Hf O O O O O O Hf O O O O O Hf O Hf Ca O O Ba O Ca Ba O Ba O O Ca O O Ca Ba", "tags": "1110111010001000001010101001111100010000111001100100101001011110011001011121111112121222212121211222122211121122221211122121211222111122222211211111111111111111", "positions_angstrom": [[2.2, 10.215, 12.847], [8.15, 1.042, 9.251], [1.751, 5.606, 9.502], [2.651, 1.291, 7.263], [3.139, 0.814, 13.584], [9.814, 8.822, 11.327], [8.763, 0.65, 16.292], [8.625, 1.405, 6.153], [8.244, 6.95, 12.46], [2.862, 2.906, 7.193], [1.826, 6.92, 8.546], [10.411, 3.842, 6.104], [5.937, 7.868, 17.842], [6.499, 3.457, 7.427], [7.624, 4.631, 7.471], [4.256, 3.054, 6.272], [7.015, 5.874, 6.647], [8.949, 10.359, 5.731], [2.472, 2.156, 16.097], [7.37, 8.236, 5.605], [10.494, 10.289, 10.931], [3.783, 0.12, 7.3], [2.588, 4.288, 10.025], [3.461, 9.398, 6.269], [8.2, 8.451, 11.693], [7.291, 8.768, 8.811], [8.755, 1.414, 7.797], [7.929, 4.941, 14.236], [1.37, 5.307, 14.479], [7.315, 3.948, 10.208], [5.201, 1.878, 15.423], [4.71, 7.903, 16.662], [2.096, 7.242, 5.4], [6.136, 8.044, 7.921], [7.091, 1.838, 5.667], [0.512, 4.034, 13.892], [9.135, 4.276, 7.016], [0.604, 6.722, 5.887], [6.324, 7.329, 6.458], [3.176, 3.6, 8.652], [4.823, 3.176, 12.715], [0.773, 0.342, 12.261], [7.565, 2.379, 9.943], [7.843, 4.937, 9.034], [9.776, 2.42, 5.522], [7.527, 8.059, 10.231], [1.892, 8.123, 9.596], [1.421, 3.504, 6.687], [3.222, 7.095, 7.723], [7.999, 4.432, 11.621], [3.409, 7.758, 6.245], [8.639, 8.682, 7.852], [7.482, 5.516, 12.844], [4.869, 7.239, 5.736], [3.01, 9.663, 11.436], [10.0, 7.893, 5.622], [8.78, 8.806, 6.204], [1.149, 10.43, 9.768], [7.026, 10.352, 9.059], [5.742, 4.097, 10.348], [4.992, 4.412, 11.752], [1.963, 9.074, 13.909], [1.66, 3.399, 10.946], [5.224, 0.85, 7.076], [3.758, 9.966, 8.761], [0.733, 5.79, 15.89], [3.617, 5.036, 11.119], [0.204, 5.249, 5.267], [0.657, 6.54, 7.505], [2.55, 9.601, 9.859], [5.748, 2.313, 6.555], [9.269, 0.648, 10.345], [0.73, 3.836, 17.919], [3.63, 2.355, 19.634], [7.885, 2.451, 23.728], [6.188, 9.379, 20.006], [7.484, 5.912, 18.469], [4.664, 4.183, 19.503], [4.711, 7.68, 19.656], [2.942, 4.847, 14.461], [1.023, 0.644, 18.176], [2.635, 5.956, 23.721], [10.045, 7.67, 19.565], [10.327, 2.454, 23.671], [8.633, 4.324, 17.908], [7.887, 5.95, 23.723], [2.628, 9.455, 23.725], [10.28, 7.706, 21.714], [9.032, 7.703, 23.3], [0.788, 8.029, 17.987], [6.445, 9.451, 22.2], [0.91, 2.451, 20.077], [9.032, 0.7, 23.303], [0.841, 5.944, 19.96], [7.558, 4.197, 21.911], [1.225, 6.53, 13.41], [8.935, 9.462, 19.736], [3.779, 0.702, 23.301], [5.031, 0.701, 21.716], [7.56, 0.698, 21.914], [2.192, 2.448, 18.073], [5.031, 7.7, 21.714], [3.779, 7.704, 23.298], [3.781, 4.203, 23.302], [10.122, 0.753, 19.637], [3.624, 9.434, 19.914], [5.859, 5.639, 12.51], [1.195, 5.956, 22.194], [7.482, 9.459, 18.298], [3.699, 5.98, 19.673], [6.445, 5.95, 22.199], [7.559, 7.702, 21.912], [5.031, 4.201, 21.718], [10.282, 0.702, 21.715], [0.92, 9.451, 20.129], [10.328, 5.955, 23.668], [3.756, 0.708, 15.661], [8.854, 0.712, 17.974], [6.152, 2.499, 20.017], [2.309, 7.706, 21.906], [2.31, 0.705, 21.909], [3.562, 0.429, 17.795], [6.444, 2.448, 22.201], [7.427, 2.513, 18.302], [1.192, 9.455, 22.195], [8.867, 2.481, 19.725], [4.83, 0.688, 19.565], [10.323, 9.455, 23.67], [1.196, 2.454, 22.197], [2.634, 2.455, 23.726], [6.128, 4.218, 18.013], [8.512, 7.601, 18.015], [8.864, 5.907, 19.88], [4.765, 6.531, 15.862], [5.07, 9.451, 23.668], [9.032, 4.199, 23.298], [5.076, 2.451, 23.674], [5.078, 5.955, 23.674], [7.88, 9.451, 23.733], [2.31, 4.204, 21.911], [3.462, 7.929, 17.775], [10.124, 4.186, 19.561], [10.282, 4.2, 21.712], [2.146, 9.472, 18.509], [4.596, 4.154, 15.861], [4.551, 9.209, 15.718], [10.03, 0.428, 15.4], [10.256, 8.336, 15.1], [8.053, 2.143, 16.153], [9.588, 3.98, 15.737], [0.014, 5.447, 11.561], [6.299, 0.739, 18.181], [3.764, 7.284, 13.497], [7.789, 9.825, 16.255], [6.197, 6.057, 20.006], [2.016, 5.926, 17.879], [3.454, 4.098, 17.834], [7.504, 9.567, 12.543], [2.44, 2.939, 13.148], [6.845, 1.404, 13.572]]}, "structure_after_r2SCAN": {"cell_angstrom": [10.5, 10.5, 29.0], "elements": "Si Si O O O O Si Si O Si Si Si O O Si O O O O O Si Si Si O Si Si O O Si Si O Si O O O O O Si Si O O O O O O O O O O O Si O Si O O O Si O O O Si O O O O O O O O Si Si O O O O O Hf Hf Hf O O O Hf O O O O O Hf O Hf O Hf O O O O Hf O O Hf O Hf Hf Hf O O Hf Hf O Hf O O O O O Hf O O O O O Hf Hf Hf O Hf O Hf O O O O O O Hf O O O O O Hf O Hf Ca O O Ba O Ca Ba O Ba O O Ca O O Ca Ba", "tags": "1110111010001000001010101001111100010000111001100100101001011110011001011121111112121222212121211222122211121122221211122121211222111122222211211111111111111111", "positions_angstrom": [[2.235, 10.367, 12.705], [8.136, 1.057, 9.247], [1.729, 5.583, 9.424], [2.651, 1.291, 7.263], [3.252, 1.04, 13.102], [9.798, 8.837, 11.189], [8.611, 0.861, 15.771], [8.625, 1.405, 6.153], [8.275, 7.016, 12.418], [2.862, 2.906, 7.193], [1.826, 6.92, 8.546], [10.411, 3.842, 6.104], [5.862, 7.956, 17.343], [6.499, 3.457, 7.427], [7.624, 4.631, 7.471], [4.256, 3.054, 6.272], [7.015, 5.874, 6.647], [8.949, 10.359, 5.731], [2.281, 2.198, 15.509], [7.37, 8.236, 5.605], [10.485, 10.299, 10.841], [3.783, 0.12, 7.3], [2.595, 4.32, 10.009], [3.461, 9.398, 6.269], [8.202, 8.477, 11.614], [7.291, 8.768, 8.811], [8.755, 1.414, 7.797], [7.64, 5.097, 14.21], [1.117, 5.625, 14.121], [7.275, 3.956, 10.219], [5.065, 1.944, 15.138], [4.685, 8.016, 16.142], [2.096, 7.242, 5.4], [6.136, 8.044, 7.921], [7.091, 1.838, 5.667], [0.282, 4.345, 13.498], [9.135, 4.276, 7.016], [0.604, 6.722, 5.887], [6.324, 7.329, 6.458], [3.176, 3.6, 8.652], [4.695, 3.58, 12.873], [0.762, 0.352, 12.149], [7.552, 2.397, 9.923], [7.843, 4.937, 9.034], [9.776, 2.42, 5.522], [7.515, 8.0, 10.187], [1.855, 8.124, 9.571], [1.421, 3.504, 6.687], [3.222, 7.095, 7.723], [7.935, 4.491, 11.616], [3.409, 7.758, 6.245], [8.639, 8.682, 7.852], [7.399, 5.649, 12.774], [4.869, 7.239, 5.736], [2.967, 9.613, 11.364], [10.0, 7.893, 5.622], [8.78, 8.806, 6.204], [1.132, 10.437, 9.661], [7.026, 10.352, 9.059], [5.698, 3.988, 10.395], [4.942, 4.596, 11.706], [2.108, 9.448, 13.994], [1.688, 3.457, 10.951], [5.224, 0.85, 7.076], [3.758, 9.966, 8.761], [0.382, 6.07, 15.481], [3.64, 5.208, 10.946], [0.204, 5.249, 5.267], [0.657, 6.54, 7.505], [2.516, 9.601, 9.803], [5.748, 2.313, 6.555], [9.282, 0.702, 10.302], [0.554, 3.944, 17.328], [3.463, 2.466, 19.064], [7.708, 2.576, 23.162], [6.031, 9.497, 19.446], [7.328, 6.067, 17.915], [4.498, 4.302, 18.94], [4.562, 7.791, 19.112], [2.66, 5.138, 14.272], [0.891, 0.749, 17.619], [2.458, 6.08, 23.155], [9.898, 7.797, 18.999], [10.15, 2.579, 23.104], [8.469, 4.447, 17.426], [7.71, 6.074, 23.157], [2.452, 9.58, 23.159], [10.104, 7.831, 21.148], [8.855, 7.828, 22.734], [0.668, 8.163, 17.427], [6.268, 9.576, 21.634], [0.756, 2.589, 19.492], [8.856, 0.825, 22.736], [0.677, 6.064, 19.371], [7.381, 4.322, 21.345], [1.066, 6.841, 13.032], [8.783, 9.603, 19.177], [3.602, 0.827, 22.734], [4.854, 0.826, 21.15], [7.383, 0.823, 21.348], [2.03, 2.578, 17.501], [4.855, 7.825, 21.148], [3.602, 7.829, 22.731], [3.604, 4.328, 22.736], [9.984, 0.892, 19.08], [3.465, 9.535, 19.379], [5.849, 5.885, 12.246], [1.018, 6.081, 21.628], [7.349, 9.598, 17.767], [3.531, 6.104, 19.094], [6.268, 6.075, 21.633], [7.382, 7.827, 21.346], [4.854, 4.326, 21.151], [10.106, 0.827, 21.149], [0.759, 9.568, 19.564], [10.151, 6.08, 23.102], [3.651, 0.729, 15.231], [8.728, 0.874, 17.432], [5.967, 2.635, 19.46], [2.132, 7.831, 21.34], [2.133, 0.83, 21.343], [3.427, 0.523, 17.281], [6.267, 2.573, 21.634], [7.256, 2.653, 17.792], [1.016, 9.58, 21.629], [8.705, 2.602, 19.205], [4.675, 0.804, 19.026], [10.146, 9.58, 23.104], [1.019, 2.579, 21.631], [2.457, 2.58, 23.16], [5.968, 4.357, 17.462], [8.408, 7.744, 17.44], [8.693, 6.063, 19.332], [4.786, 6.654, 15.332], [4.893, 9.576, 23.102], [8.855, 4.324, 22.732], [4.899, 2.576, 23.108], [4.901, 6.08, 23.108], [7.704, 9.576, 23.167], [2.133, 4.329, 21.345], [3.376, 8.064, 17.175], [9.952, 4.321, 19.008], [10.105, 4.325, 21.146], [2.007, 9.584, 17.973], [4.612, 4.298, 15.343], [4.642, 9.33, 15.215], [9.845, 0.764, 14.811], [10.089, 8.571, 14.836], [7.827, 2.31, 15.665], [9.447, 4.094, 15.374], [-0.127, 5.552, 11.258], [6.169, 0.853, 17.668], [3.647, 7.413, 13.148], [7.697, 9.995, 15.708], [6.034, 6.178, 19.447], [1.882, 6.041, 17.319], [3.301, 4.201, 17.26], [7.488, 9.632, 12.372], [2.204, 3.072, 13.24], [6.63, 1.435, 13.309]]}, "run_times": ["melt and quench of 2 cells with the learned potential PET-MAD, 64 runs (160 atoms): 1,966 to 6,242 s each on 4 vCPUs (AMD EPYC, Intel Xeon).", "r²SCAN relaxation, 128 runs (160 atoms): 118 to 1,112 s each on 16 vCPUs (AMD EPYC, Intel Xeon).", "HSE06 single point, 4 runs (160 atoms): 519 to 1,405 s each on 16 vCPUs (AMD EPYC, Intel Xeon)."]}